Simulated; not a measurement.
{"title": "H* + H* → H₂(g), at the two atoms of one dimer (Ge–H and Sn–H) on H-covered Ge(001)-2×1", "sort": "recombinative desorption", "process": "epitaxy on Ge from the vapour, or its doping, pretreatment or contamination", "equation": "H* + H* → H₂(g)", "surface": "H-covered Ge(001)-2×1: rows of dimers, eight to a cell. Each dangling bond bears H. The site is the two atoms of one dimer (Ge and Sn), which each bear H. In the equation, * marks a group on the surface.", "series": [{"series": "recombinative desorption, as the site's atoms change (reaction: H* + H* → H₂(g); crystal: Ge; face: (001)-2×1; cover of the other sites: H; site: the two atoms of one dimer)", "what_changes": "the site's atoms", "here": "at the two atoms of one dimer (Ge–H and Sn–H)"}, {"series": "recombinative desorption, as the cover of the other sites changes (reaction: H* + H* → H₂(g); crystal: Ge; face: (001)-2×1; at the two atoms of one dimer (Ge–H and Sn–H))", "what_changes": "the cover of the other sites", "here": "H"}, {"series": "recombinative desorption, as the reaction changes (crystal: Ge; face: (001)-2×1; cover of the other sites: H; site: the two atoms of one dimer; site's atoms: Ge and Sn)", "what_changes": "the reaction", "here": "H* + H* → H₂(g), at the two atoms of one dimer (Ge–H and Sn–H)"}, {"series": "recombinative desorption, as the face changes (reaction: H* + H* → H₂(g); crystal: Ge; cover of the other sites: H; site's atoms: Ge and Sn)", "what_changes": "the face", "here": "(001)-2×1, at the two atoms of one dimer (Ge–H and Sn–H)"}, {"series": "recombinative desorption, as the site changes (reaction: H* + H* → H₂(g); crystal: Ge; face: (001)-2×1; cover of the other sites: H; site's atoms: Ge and Sn)", "what_changes": "the site", "here": "at the two atoms of one dimer (Ge–H and Sn–H)"}], "method": {"slab": "The slab has 7 atomic layers, and was built at the bulk's r²SCAN+rVV10 lattice constants. Its lowest two layers are held, as is the underside's ending of H. The top's reconstruction and cover were chosen, and weren't tested against others. For this record DFT relaxed all but the 64 held atoms of the slab's 160 (SnGe₁₁₁H₄₈), in a periodic cell of 16.00 by 16.00 Å at 90° (2.56 nm²) that is 25 Å high.", "dft": "Plane-wave PAW DFT in our DFT code, with a cutoff of 510 eV (around which the plane waves fade out), the single k-point (0.25, 0.25), Gaussian smearing of 0.02 eV and a dipole correction. Each gas is one molecule in a box, at the same cutoff. Structures were converged on r²SCAN+rVV10's own forces, to 0.03 eV/Å unless a doubt says otherwise, by our optimiser, in which a learned potential only chooses the next point. Each energy is then a single point with a search for lower electronic states, magnetic ones included. The values in HSE06-D3(BJ), rev-vdW-DF2 and RPBE are such single points on r²SCAN+rVV10's structures, and not those methods' own minima or saddles. RPBE has no dispersion term, so can put a state that dispersion binds, as it does a large adsorbed molecule, far too high.", "search": "Paths were searched with the potential PET-MAD (PET-MAD-S 1.6, learned from r²SCAN without spin), with D3(BJ) added. From 3 choices of reacting atoms it relaxed 189 poses with the bonds half made, tried to climb from 2 of them to saddles, and drove the bonds from 20 other starts, and found 22 paths, repeats included. One of the lowest paths was then tried in DFT. Each saddle has a negative curvature in DFT, and was followed down on both sides. A lower path, or another reaction altogether, may exist.", "clusters": "A value “on a cluster” is the slab's in HSE06-D3(BJ), plus the named method's less HSE06-D3(BJ)'s on H14Ge8Sn, which is cut from each structure around the reacting atoms, with H on its 12 cut bonds. A gas is its own cluster. Those runs are our DFT code's, all-electron and scalar-relativistic, with the functionals in x2c-TZVPPall with added diffuse functions, and with no counterpoise correction. Whatever the cluster leaves out, such as most of a molecule's binding by dispersion, stays the hybrid's. As a test of the cut, the change from r²SCAN+rVV10 to HSE06-D3(BJ) in the barrier differs by 0.00 eV between cluster and slab, or 0% of that value.", "zero_point_terms": "They are harmonic, from the vibrations of 8 atoms at and around the reacting bonds, with all the others held. Each is for r²SCAN+rVV10's own states, and needn't suit a method whose value is between others.", "warnings": "The optimiser's points go through the program's interface for dynamics, which can warn of a trajectory's energy whenever the search jumps to an unrelated structure. A real change of electronic state at a given structure shows against its single point, and is then listed as a doubt."}, "known_errors": ["This sort of step missed our check against measurements. Against 6 measured barriers to the desorption of H₂ from Si, Ge and diamond, and of HCl and HBr from Ge, with zero-point terms added and the lowest of our mechanisms for each, r²SCAN+rVV10 was off by 0.33 eV on average (15% of their mean size), and too high in 4. On the same structures the error was 0.34 eV (15%) in HSE06-D3(BJ), 0.43 eV (19%) in rev-vdW-DF2, 0.49 eV (21%) in RPBE. Of 8 differences over 0.3 eV between those cases, r²SCAN+rVV10 had the right sign in 8, and was off by 0.63 eV (39%) on average. Most of the references rest on desorption peaks with an assumed prefactor, and are uncertain by about 15%. The largest misses, on diamond, are each for one mechanism. ", "In 94 random steps of this kind, a second search with two to four times the tries found a path more than 0.1 eV lower, or one with no barrier, in 6, where barriers averaged 1.0 eV. Six slower ones hadn't ended, and neither search can find a mechanism that wasn't among its routes.", "On our structures, mostly of non-metals, VASP's single points repeated 133 of r²SCAN+rVV10's barriers to 0.008 eV on average (1% of their mean size), and 159 reaction energies to 0.012 eV (1%). A finer k-mesh moved such values by under 0.01 eV on average (under 1%), and by 0.17 eV at most.", "Energies are electronic ones, extrapolated to no smearing, with no zero-point, thermal or entropy terms and no spin–orbit coupling. They hold for this slab and coverage, and the slab's size wasn't varied for this case."], "doubts": ["Some of these results are doubtful; see the notes after them."], "reacting_bonds": {"site_and_mechanism": "the two groups join and leave", "bonds_to_form": ["H159–H160"], "bonds_to_break": ["Ge11–H159", "Sn12–H160"], "pairs_that_the_search_drew_together": ["Sn12–H159"]}, "outcome": "One saddle was found on the path.", "values": [{"quantity": "barrier", "definition": "The energy of the saddle less that of the surface before the step. The path itself starts 0.46 eV above the latter, and no barrier between those two was calculated.", "eV": {"r²SCAN+rVV10": 1.81, "HSE06-D3(BJ)": 1.85, "rev-vdW-DF2": 1.54, "RPBE": 1.59, "ωB97M-V on a cluster": 2.08}, "agreement": "The slab's 3 methods with dispersion span 0.31 eV, or 17% of r²SCAN+rVV10's value.", "zero_point_term_to_add_eV": {"r²SCAN+rVV10": -0.08}}, {"quantity": "reverse barrier", "definition": "The energy of the saddle less that of the path's end.", "eV": {"r²SCAN+rVV10": 0.84, "HSE06-D3(BJ)": 0.91, "rev-vdW-DF2": 0.99, "RPBE": 1.07, "ωB97M-V on a cluster": 1.01}, "agreement": "The slab's 3 methods with dispersion span 0.15 eV, or 18% of r²SCAN+rVV10's value.", "zero_point_term_to_add_eV": {"r²SCAN+rVV10": -0.02}}, {"quantity": "reaction energy", "definition": "The energy of the products apart less that of the surface before the step. It's negative where the step releases energy. The surface after is the lowest of 3 relaxed forms.", "eV": {"r²SCAN+rVV10": 1.03, "HSE06-D3(BJ)": 1.04, "rev-vdW-DF2": 0.6, "RPBE": 0.49, "ωB97M-V on a cluster": 1.17}, "agreement": "The slab's 3 methods with dispersion agree on the sign, and span 0.44 eV, or 43% of r²SCAN+rVV10's value. RPBE, without dispersion, has the same sign as r²SCAN+rVV10.", "zero_point_term_to_add_eV": {"r²SCAN+rVV10": -0.11}}, {"quantity": "reaction energy before anything leaves", "definition": "The energy of the path's end less that of the surface before the step.", "eV": {"r²SCAN+rVV10": 0.97, "HSE06-D3(BJ)": 0.94, "rev-vdW-DF2": 0.55, "RPBE": 0.52, "ωB97M-V on a cluster": 1.07}, "agreement": "The slab's 3 methods with dispersion agree on the sign, and span 0.42 eV, or 43% of r²SCAN+rVV10's value. RPBE, without dispersion, has the same sign as r²SCAN+rVV10.", "zero_point_term_to_add_eV": {"r²SCAN+rVV10": -0.06}}, {"quantity": "desorption energy of what leaves", "definition": "The energy of the products apart less that of the path's end. It includes the surface's relaxation afterwards, and no barrier to it was searched for.", "eV": {"r²SCAN+rVV10": 0.06, "HSE06-D3(BJ)": 0.1, "rev-vdW-DF2": 0.06, "RPBE": -0.03, "ωB97M-V on a cluster": 0.1}, "agreement": "The slab's 3 methods with dispersion agree on the sign, and span 0.04 eV.", "zero_point_term_to_add_eV": {"r²SCAN+rVV10": -0.04}}], "rate_constants": {"about": "log₁₀ of rates in s⁻¹ over one saddle at one site, by harmonic transition-state theory. Each takes its method's energies, and r²SCAN+rVV10's quantum vibrations of the atoms that the zero-point terms cover, with those under 50 cm⁻¹ raised to that. The spread is that of the methods with dispersion. It isn't the whole error, since tunnelling, other paths, anharmonic motion and the other atoms' entropy are left out. None is given where a barrier is too low for the theory, or from a molecule that the method binds by under 3kT. They haven't been checked against measurements, and aren't rates of growth or etching.", "tables": [{"of": "From the surface before the step over the saddle.", "rates": [{"celsius": 300, "log10_per_second": {"r²SCAN+rVV10": -1.9, "HSE06-D3(BJ)": -2.2, "rev-vdW-DF2": 0.5, "RPBE": 0.0, "ωB97M-V on a cluster": -4.2}, "spread_in_decades": 4.7}, {"celsius": 400, "log10_per_second": {"r²SCAN+rVV10": 0.4, "HSE06-D3(BJ)": 0.1, "rev-vdW-DF2": 2.4, "RPBE": 2.0, "ωB97M-V on a cluster": -1.6}, "spread_in_decades": 4.0}, {"celsius": 500, "log10_per_second": {"r²SCAN+rVV10": 2.1, "HSE06-D3(BJ)": 1.9, "rev-vdW-DF2": 3.9, "RPBE": 3.5, "ωB97M-V on a cluster": 0.4}, "spread_in_decades": 3.5}]}]}, "states": {"about": "All of these are r²SCAN+rVV10's, unless a key names another method. An atom's number is its place in the cell, and a bonded neighbour is any atom within about 1.3 times the sum of the covalent radii, which at a saddle can be a mere contact. Energies count from the surface before the step, with any arriving gas far away. An imaginary wavenumber is from DFT's curvature along a direction that the optimiser's model gave, so its size is a lower limit. Stiff vibrations are the harmonic ones above 1300 cm⁻¹, of the atoms around the reacting bonds alone. Bader's charges are left out where their basins were doubtful, and on a slab with covalent bonds between like atoms, where their signs can mislead. Löwdin's are on another scale, and are too positive by the electrons that their orbitals miss, as their mean shows. A slab's gap and edges are those of the whole thin slab at its k-points, surface states and underside included, so they aren't the material's own. Those points omit Γ, so they can overstate even the slab's gap, and serve only to compare states. Where a molecule has no bound empty level, its LUMO is a state of its box. The dipole is the whole cell's, and is positive where its positive end is on top.", "in_order": [{"state": "the surface before the step", "is": "a minimum", "energy_eV": 0.0, "lengths_Å": {"H159–H160": 3.98, "Ge11–H159": 1.54, "Sn12–H160": 1.72, "Sn12–H159": 3.57}, "stiff_vibrations_per_cm": [1851, 2052], "bonded_neighbours_Å": {"Ge11": "H159 1.54, Ge23 2.45, Ge27 2.45, Sn12 2.67", "Sn12": "H160 1.72, Ge28 2.61, Ge24 2.61, Ge11 2.67", "H159": "Ge11 1.54", "H160": "Sn12 1.72"}, "loewdin_charges_e": {"Ge11": 0.03, "Sn12": 0.34, "H159": -0.01, "H160": -0.07, "mean of all atoms": 0.03}, "gap_eV": {"r²SCAN+rVV10": 1.78, "HSE06-D3(BJ)": 2.17}, "band_edges_from_the_vacuum_eV": {"r²SCAN+rVV10": {"highest_filled": -5.12, "lowest_empty": -3.34}, "HSE06-D3(BJ)": {"highest_filled": -5.29, "lowest_empty": -3.12}}, "dipole_e_Å": 0.19}, {"state": "the path's start", "is": "a minimum", "energy_eV": 0.46, "lengths_Å": {"H159–H160": 2.41, "Ge11–H159": 1.54, "Sn12–H160": 2.06, "Sn12–H159": 4.41}, "other_bonds_since_the_reactants": "Ge11–H160 formed, and Ge11–Sn12 parted"}, {"state": "the saddle", "is": "a saddle", "energy_eV": 1.81, "lengths_Å": {"H159–H160": 1.13, "Ge11–H159": 1.68, "Sn12–H160": 2.32, "Sn12–H159": 3.41}, "angles_deg": {"Ge11–H159–H160": 71, "Sn12–H160–H159": 161}, "imaginary_wavenumber_per_cm": 1206, "stiff_vibrations_per_cm": [1442, 1640], "bonded_neighbours_Å": {"Ge11": "H159 1.68, H160 1.70, Ge27 2.44, Ge23 2.44, Sn12 2.90", "Sn12": "Ge28 2.70, Ge24 2.70, Ge11 2.90", "H159": "Ge11 1.68", "H160": "Ge11 1.70"}, "loewdin_charges_e": {"Ge11": 0.06, "Sn12": 0.06, "H159": 0.05, "H160": 0.13, "mean of all atoms": 0.03}, "gap_eV": {"r²SCAN+rVV10": 1.74, "HSE06-D3(BJ)": 2.12}, "dipole_e_Å": 0.22}, {"state": "the path's end", "is": "a minimum", "energy_eV": 0.97, "lengths_Å": {"H159–H160": 0.75, "Ge11–H159": 2.95, "Sn12–H160": 4.18, "Sn12–H159": 4.7}, "stiff_vibrations_per_cm": [4358], "bonded_neighbours_Å": {"Ge11": "Ge27 2.43, Ge23 2.43, Sn12 2.74", "Sn12": "Ge28 2.71, Ge24 2.71, Ge11 2.74", "H159": "H160 0.75", "H160": "H159 0.75"}, "loewdin_charges_e": {"Ge11": 0.17, "Sn12": 0.08, "H159": 0.05, "H160": 0.04, "mean of all atoms": 0.03}, "gap_eV": {"r²SCAN+rVV10": 1.17, "HSE06-D3(BJ)": 1.55}, "dipole_e_Å": 0.21}, {"state": "the surface after the step", "is": "a minimum", "bonded_neighbours_Å": {"Ge11": "Ge27 2.43, Ge23 2.43, Sn12 2.73", "Sn12": "Ge28 2.71, Ge24 2.71, Ge11 2.73"}, "loewdin_charges_e": {"Ge11": 0.16, "Sn12": 0.08, "mean of all atoms": 0.03}, "gap_eV": {"r²SCAN+rVV10": 1.04, "HSE06-D3(BJ)": 1.43}, "band_edges_from_the_vacuum_eV": {"r²SCAN+rVV10": {"highest_filled": -5.07, "lowest_empty": -4.02}, "HSE06-D3(BJ)": {"highest_filled": -5.22, "lowest_empty": -3.79}}, "dipole_e_Å": 0.17}, {"state": "the leaving gas", "is": "a molecule of H₂", "lengths_Å": {"H159–H160": 0.74}, "stiff_vibrations_per_cm": [4432], "bonded_neighbours_Å": {"H159": "H160 0.74", "H160": "H159 0.74"}, "loewdin_charges_e": {"H159": 0.04, "H160": 0.04, "mean of all atoms": 0.04}, "homo_lumo_gap_eV": {"r²SCAN+rVV10": 10.91, "HSE06-D3(BJ)": 11.49}}]}, "structures": {"about": "Positions in Å of the reacting groups and the atoms that hold them, with the vacuum along +z. The slab is periodic in its plane, so two bonded atoms may be printed a cell apart. The minima and saddles are r²SCAN+rVV10's.", "the path's start": "Ge11 8.27 8.00 15.34; Sn12 11.84 8.00 15.98; Ge23 8.09 5.95 14.05; Ge24 11.92 6.05 14.13; Ge27 8.09 10.05 14.05; Ge28 11.92 9.95 14.13; H159 7.49 8.00 16.67; H160 9.79 8.00 15.92", "the saddle": "Ge11 8.73 8.00 15.08; Sn12 11.49 8.00 15.96; Ge23 8.11 5.88 14.03; Ge24 11.88 6.05 14.13; Ge27 8.11 10.12 14.03; Ge28 11.88 9.95 14.13; H159 8.16 8.00 16.67; H160 9.29 8.00 16.69", "the path's end": "Ge11 9.00 8.00 15.04; Sn12 11.57 8.00 16.01; Ge23 8.08 5.97 14.07; Ge24 11.91 6.06 14.15; Ge27 8.08 10.03 14.07; Ge28 11.91 9.94 14.15; H159 7.03 8.00 17.24; H160 7.69 8.00 17.57"}, "notes_on_the_results": {"doubts": ["As relaxed, the path's start differs from the surface as it was built and described: it has gained 1 Ge–H bond and has lost 1 Ge–Sn bond.", "The path's start lies 0.46 eV above the surface before the step. No path up to it was converged, so a higher saddle may lie there."]}, "run_times": ["relaxations with the learned potential PET-MAD and D3(BJ) (160 atoms): 36 s on 8 vCPUs (Intel Xeon).", "search for the step's paths with the learned potential PET-MAD and D3(BJ) (160 atoms): 1,536 s on 16 vCPUs (Intel Xeon).", "r²SCAN+rVV10 relaxation in our DFT code, with the learned potential PET-MAD choosing the steps, 4 runs (158 to 160 atoms): 113 to 523 s each on 16 vCPUs (AMD EPYC, Intel Xeon).", "r²SCAN+rVV10 single point in our DFT code, with a search for lower electronic states, 8 runs (158 to 160 atoms): 223 to 3,059 s each on 16 vCPUs (AMD EPYC, Intel Xeon).", "r²SCAN+rVV10 search for saddles and their ends in our DFT code, with the learned potential PET-MAD choosing the steps (160 atoms): 1,594 s on 16 vCPUs (Intel Xeon).", "r²SCAN+rVV10 relaxation of a molecule in our DFT code, with the learned potential PET-MAD choosing the steps (2 atoms): 10 s on 8 vCPUs (AMD EPYC).", "r²SCAN+rVV10 single point of a molecule in our DFT code, with a search for lower electronic states (2 atoms): 34 s on 8 vCPUs (Intel Xeon).", "rev-vdW-DF2 single point of a molecule in our DFT code, with a search for lower electronic states (2 atoms): 14 s on 8 vCPUs (Intel Xeon).", "RPBE single point of a molecule in our DFT code, with a search for lower electronic states (2 atoms): 8 s on 8 vCPUs (Intel Xeon).", "HSE06-D3(BJ) single point of a molecule in our DFT code, with a search for lower electronic states (2 atoms): 13 s on 8 vCPUs (Intel Xeon).", "rev-vdW-DF2 single point in our DFT code, with a search for lower electronic states (160 atoms): 291 s on 16 vCPUs (Intel Xeon).", "RPBE single point in our DFT code, with a search for lower electronic states (160 atoms): 401 s on 16 vCPUs (Intel Xeon).", "a run of our DFT code that needed more memory, 2 runs (158 to 160 atoms): 412 to 1,257 s each on 16 vCPUs (AMD EPYC, Intel Xeon).", "HSE06-D3(BJ) single point in our DFT code, with a search for lower electronic states (160 atoms): 2,403 s on 32 vCPUs (Intel Xeon).", "rev-vdW-DF2 single points on 3 structures in our DFT code, with a search for lower electronic states (160 atoms): 624 s on 16 vCPUs (AMD EPYC).", "RPBE single points on 3 structures in our DFT code, with a search for lower electronic states (160 atoms): 793 s on 16 vCPUs (Intel Xeon).", "HSE06-D3(BJ) single points on 3 structures in our DFT code, with a search for lower electronic states (160 atoms): 4,326 s on 32 vCPUs (Intel Xeon).", "r²SCAN+rVV10 force constants by finite differences in our DFT code, 4 runs (158 to 160 atoms): 1,235 to 3,469 s each on 16 vCPUs (AMD EPYC, Intel Xeon).", "r²SCAN+rVV10 force constants by finite differences in our DFT code (2 atoms): 32 s on 8 vCPUs (Intel Xeon).", "single points of a molecule or a capped cluster in HSE06-D3(BJ), ωB97M-V, r²SCAN+rVV10, in a triple-zeta basis, in our DFT code, 5 runs (2 to 23 atoms): 7 to 106 s each on 8 vCPUs (Intel Xeon)."]}